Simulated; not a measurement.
{"material": "amorphous SiO₂/largely crystalline HfO₂ with an oxide layer of 50% La and 50% Lu, at 10.9×10¹⁴ cations/cm²", "family": "thinner and thicker dipole layers between amorphous silica and largely crystalline hafnia", "design": {"dopant": "La", "codopant": "Lu", "share": 50, "cations": 12}, "added_cations_1e14_per_cm2": {"La": 5.44, "Lu": 5.44}, "method": "Learned potentials made this structure. NEP89 quenched the two films, and PET-MAD relaxed them, and then, with every mass set to 25 u, melted the middle of the stack at 5000 K, held it at 3200 K for 4.5 ps, cooled it to 1400 K in 9 ps and then to 100 K, and relaxed it. r²SCAN at 500 eV (PAW, Γ point, dipole correction) then relaxed it for up to 12 steps, towards 0.12 eV/Å. Atoms tagged 0 stayed where the potentials put them, and those tagged 2 moved as one body. The undoped stacks' and crystalline oxides' values were calculated beforehand in the DFT code, with the same PAW files. A threshold shift is the vacuum step of a blank, which is the same stack with a layer of HfO₂, less this stack's. The blank's layer has as many cations as this one. What HSE06 adds to the blank is taken from a blank with eight. No cell was tested for whether bonds still join the silica to the hafnia.", "check_against_measurements": "At this dose the method failed its check. With La, Al and Y, mean shifts from the blank were 0.37 V off, where predicting no shift gives 0.29, though the three came out in the measured order. From the stack with no layer, which wasn't the check's zero, they were 0.20 V off. The measured values were interpolated or scaled from other doses, and the other elements and quantities are unchecked at this one. Measured with La alone, in other stacks: −55 mV for each 10¹⁴/cm² (Suarez-Segovia et al., IEEE Electron Device Letters), and −0.35 V from a cap of unknown dose (Sato et al., VLSI Symposium 2008). No measured shift was compared for Lu.", "limits": "There is no silicon channel, gate metal or fixed charge, and the layer was put at the interface by hand. The potentials have no explicit long-range electrostatics. PET-MAD's energies favour large dipoles more than r²SCAN's do, so it probably exaggerates differences between layers. The slab's free faces can set its gap. The melt's height is fixed by an assumed volume for each oxide, which the added thickness mostly repeats.", "note": "This is one small glass. Its step scatters from glass to glass by 0.6 to 1.2 V, depending on the layer, so only the mean of many is a prediction. A state's shares are as the DFT code divides it among the atoms, and another division would give other shares.", "zero_of_the_shifts": "The blank only adds HfO₂ to HfO₂, which should shift nothing, yet its vacuum step lies 0.41 ± 0.05 V from that of the stack with no layer, for an unknown cause. So the zero of these shifts is unsure by about that much, and those from the blank were mostly more negative than the measured ones.", "threshold_shift_of_all_cells_V": {"mean": -0.626, "standard_error": 0.07, "cells": 127, "mean_from_the_stack_with_no_layer": -0.213}, "r2SCAN": {"vacuum_step_hafnia_less_silica_eV": -1.29, "slab_gap_eV": 3.961, "highest_filled_state_shares": {"O": 0.89, "Si": 0.01, "Hf": 0.01, "La": 0.04, "Lu": 0.05}, "lowest_empty_state_shares": {"O": 0.4, "Si": 0.0, "Hf": 0.59, "La": 0.0, "Lu": 0.01}, "threshold_shift_V": -0.424, "largest_force_left_eV_per_angstrom": 0.093, "dopants": {"La": {"effective_coordination_number": 5.72, "oxygen_bond_angstrom": 2.454, "share_of_its_oxygens_on_Si": 0.68, "share_of_its_oxygens_on_Hf": 0.08}, "Lu": {"effective_coordination_number": 4.87, "oxygen_bond_angstrom": 2.166, "share_of_its_oxygens_on_Si": 0.4, "share_of_its_oxygens_on_Hf": 0.48}}, "Si_O_Si_bridges": 39, "oxygens_on_one_Si": 18, "O_O_bonds": 0}, "structure_from_the_learned_potentials": {"cell_angstrom": [10.5, 10.5, 30.0], "elements": "O Si Si O O Si Si O O Si O O O O O O Si Si O O O O O Si O O O O O Si O O Si Si Si O O O O O Si O Si O O Si O Si O O O O O O Si Si Si O Si O Si O O O O O Si Si Si O O O O O O O Hf O O Hf Hf O Hf O Hf O O Hf O O O Hf O O Hf O Hf O O Hf O O O O Hf O O O Hf Hf O O O Hf O Hf O Hf O O O Hf O Hf O Hf O O O Hf O O Hf O O Hf O Hf O O O Hf O O O O La O La O Lu O La O Lu O Lu O La Lu O O O O O La O O La Lu O O O Lu", "tags": "011101101001001000001100111100000101100011010011010001100011010011011000122121121211212112122221111211222212211222212111211221121211122122112122111111111111111111111111111111", "positions_angstrom": [[3.617, 1.126, 7.186], [1.092, 2.662, 16.108], [8.942, 1.617, 12.994], [7.624, 0.694, 9.778], [2.63, 7.328, 5.359], [7.28, 6.672, 11.51], [10.403, 2.864, 10.713], [6.095, 4.151, 5.596], [0.225, 6.239, 15.927], [1.507, 3.139, 5.982], [9.418, 0.23, 5.813], [1.882, 8.202, 9.816], [2.141, 4.634, 5.743], [0.182, 6.115, 5.805], [6.174, 2.818, 9.95], [10.441, 2.784, 5.649], [6.279, 2.517, 5.786], [1.749, 6.162, 6.135], [7.219, 9.412, 6.664], [8.988, 1.961, 7.736], [2.959, 1.767, 9.76], [9.828, 7.115, 18.633], [2.459, 2.173, 5.085], [8.832, 9.543, 6.765], [7.009, 6.134, 12.991], [2.434, 1.308, 12.405], [7.551, 1.802, 12.141], [3.169, 6.166, 17.488], [9.32, 8.074, 6.369], [2.61, 7.685, 8.455], [4.846, 8.746, 6.126], [6.202, 2.205, 7.385], [6.778, 5.261, 6.586], [10.39, 7.573, 15.009], [9.443, 6.507, 6.741], [10.152, 1.399, 10.006], [7.848, 8.182, 11.64], [1.699, 2.822, 7.577], [9.465, 6.393, 8.372], [7.808, 2.2, 5.334], [2.736, 8.127, 11.275], [5.78, 6.628, 10.775], [3.26, 8.761, 5.902], [0.064, 6.301, 10.834], [5.09, 1.649, 5.07], [9.194, 1.832, 6.111], [1.428, 3.361, 10.991], [2.778, 2.42, 11.285], [9.324, 9.931, 8.264], [9.773, 3.986, 9.73], [3.969, 6.852, 8.768], [2.619, 8.9, 7.38], [6.53, 4.688, 8.086], [3.838, 3.421, 12.0], [6.615, 1.487, 10.828], [3.077, 2.262, 8.213], [6.088, 8.315, 7.032], [6.265, 6.781, 6.542], [9.538, 5.601, 9.819], [3.793, 9.739, 17.764], [3.602, 1.123, 5.555], [8.08, 5.726, 10.495], [8.343, 5.433, 6.242], [1.749, 6.509, 7.743], [1.819, 9.032, 12.232], [2.842, 6.599, 11.774], [5.746, 3.326, 8.463], [8.992, 0.901, 8.954], [5.034, 7.63, 9.757], [5.972, 8.356, 8.665], [3.092, 10.142, 5.052], [4.138, 3.494, 8.313], [1.512, 9.92, 21.275], [0.292, 8.003, 22.924], [0.341, 9.754, 24.879], [9.246, 2.733, 21.142], [1.707, 9.752, 23.404], [6.252, 4.247, 19.017], [7.553, 2.528, 17.427], [6.955, 2.745, 23.423], [0.102, 7.75, 20.671], [5.544, 1.0, 22.934], [9.956, 5.328, 17.618], [6.654, 6.202, 21.327], [9.547, 4.496, 24.515], [3.722, 1.441, 19.87], [8.399, 9.75, 24.944], [5.402, 4.697, 20.74], [3.573, 4.228, 19.955], [8.067, 4.495, 23.136], [6.376, 2.76, 21.17], [6.955, 6.246, 23.422], [3.142, 9.75, 24.939], [8.401, 6.25, 24.944], [1.706, 2.751, 23.402], [6.456, 0.871, 19.235], [5.752, 7.965, 20.806], [4.404, 6.586, 20.261], [1.642, 3.517, 14.849], [6.959, 9.747, 23.418], [6.798, 9.822, 21.306], [1.335, 2.75, 21.123], [5.585, 2.746, 24.895], [5.54, 4.495, 22.936], [1.705, 6.252, 23.404], [2.821, 8.003, 23.12], [1.512, 6.19, 21.225], [8.07, 7.997, 23.131], [9.545, 7.998, 24.514], [7.824, 2.782, 19.522], [9.456, 6.258, 21.177], [5.541, 7.991, 22.936], [8.4, 2.745, 24.948], [9.548, 0.999, 24.513], [5.586, 6.244, 24.895], [2.713, 9.906, 19.447], [0.29, 4.501, 22.923], [5.312, 0.847, 20.875], [9.138, 1.186, 19.207], [1.837, 8.048, 19.38], [0.343, 2.752, 24.88], [2.312, 2.779, 19.297], [2.332, 2.871, 17.227], [4.288, 4.5, 24.517], [5.585, 9.748, 24.885], [2.643, 6.14, 19.393], [4.339, 9.514, 20.642], [2.824, 1.0, 23.118], [1.304, 0.936, 19.148], [4.289, 7.999, 24.517], [1.083, 4.67, 19.081], [8.071, 9.979, 17.46], [0.058, 0.98, 20.796], [2.82, 4.504, 23.12], [0.341, 6.25, 24.881], [7.981, 9.998, 19.496], [0.295, 1.005, 22.922], [4.29, 0.998, 24.515], [8.915, 8.161, 15.401], [9.012, 4.349, 19.207], [8.072, 0.998, 23.128], [10.306, 4.512, 20.86], [3.143, 2.751, 24.931], [3.143, 6.253, 24.936], [9.732, 0.177, 12.819], [1.066, 8.692, 15.145], [10.112, 8.617, 11.4], [8.648, 1.898, 14.535], [4.72, 5.62, 13.028], [0.668, 1.149, 15.749], [9.031, 1.331, 16.502], [9.554, 9.552, 20.652], [3.414, 8.203, 15.645], [8.1, 5.615, 16.878], [7.95, 7.723, 17.276], [3.334, 10.366, 14.663], [1.404, 0.03, 13.894], [6.916, 8.264, 19.198], [6.883, 8.686, 14.067], [6.554, 4.238, 16.896], [9.861, 2.82, 12.257], [5.381, 0.744, 11.498], [6.129, 0.263, 15.104], [10.272, 3.31, 16.829], [4.883, 7.792, 13.886], [4.669, 1.374, 13.62], [2.838, 5.982, 14.444], [10.337, 7.159, 13.415], [1.17, 5.283, 12.94], [3.126, 4.66, 16.013], [5.052, 4.165, 15.415], [6.088, 8.268, 16.377], [4.204, 8.636, 10.729], [5.812, 10.232, 17.079]]}, "structure_after_r2SCAN": {"cell_angstrom": [10.5, 10.5, 30.0], "elements": "O Si Si O O Si Si O O Si O O O O O O Si Si O O O O O Si O O O O O Si O O Si Si Si O O O O O Si O Si O O Si O Si O O O O O O Si Si Si O Si O Si O O O O O Si Si Si O O O O O O O Hf O O Hf Hf O Hf O Hf O O Hf O O O Hf O O Hf O Hf O O Hf O O O O Hf O O O Hf Hf O O O Hf O Hf O Hf O O O Hf O Hf O Hf O O O Hf O O Hf O O Hf O Hf O O O Hf O O O O La O La O Lu O La O Lu O Lu O La Lu O O O O O La O O La Lu O O O Lu", "tags": "011101101001001000001100111100000101100011010011010001100011010011011000122121121211212112122221111211222212211222212111211221121211122122112122111111111111111111111111111111", "positions_angstrom": [[3.617, 1.126, 7.186], [0.926, 2.707, 15.83], [9.011, 1.781, 12.832], [7.662, 0.669, 9.762], [2.63, 7.328, 5.359], [7.328, 6.621, 11.414], [10.497, 2.897, 10.561], [6.095, 4.151, 5.596], [0.08, 6.299, 15.546], [1.507, 3.139, 5.982], [9.418, 0.23, 5.813], [1.893, 8.257, 9.794], [2.141, 4.634, 5.743], [0.182, 6.115, 5.805], [6.143, 2.774, 9.928], [10.441, 2.784, 5.649], [6.279, 2.517, 5.786], [1.749, 6.162, 6.135], [7.219, 9.412, 6.664], [8.988, 1.961, 7.736], [2.999, 1.688, 9.723], [9.628, 7.187, 18.229], [2.459, 2.173, 5.085], [8.832, 9.543, 6.765], [6.988, 6.207, 12.919], [2.426, 1.389, 12.324], [7.652, 2.019, 11.968], [3.067, 6.178, 17.123], [9.32, 8.074, 6.369], [2.61, 7.685, 8.455], [4.846, 8.746, 6.126], [6.202, 2.205, 7.385], [6.778, 5.261, 6.586], [10.261, 7.708, 14.734], [9.443, 6.507, 6.741], [10.219, 1.398, 9.939], [7.896, 8.136, 11.395], [1.699, 2.822, 7.577], [9.465, 6.393, 8.372], [7.808, 2.2, 5.334], [2.761, 8.128, 11.247], [5.835, 6.566, 10.655], [3.26, 8.761, 5.902], [0.079, 6.317, 10.734], [5.09, 1.649, 5.07], [9.194, 1.832, 6.111], [1.518, 3.413, 10.799], [2.81, 2.448, 11.18], [9.324, 9.931, 8.264], [9.854, 3.98, 9.557], [3.969, 6.852, 8.768], [2.619, 8.9, 7.38], [6.53, 4.688, 8.086], [3.932, 3.404, 11.838], [6.67, 1.486, 10.797], [3.077, 2.262, 8.213], [6.088, 8.315, 7.032], [6.265, 6.781, 6.542], [9.557, 5.566, 9.77], [3.639, 9.724, 17.451], [3.602, 1.123, 5.555], [8.127, 5.559, 10.519], [8.343, 5.433, 6.242], [1.749, 6.509, 7.743], [1.867, 9.054, 12.2], [2.803, 6.568, 11.624], [5.746, 3.326, 8.463], [9.016, 0.904, 8.938], [5.044, 7.615, 9.734], [5.972, 8.356, 8.665], [3.092, 10.142, 5.052], [4.138, 3.494, 8.313], [1.286, 9.993, 20.855], [0.052, 8.079, 22.491], [0.1, 9.83, 24.446], [9.025, 2.801, 20.726], [1.466, 9.828, 22.971], [6.053, 4.307, 18.566], [7.4, 2.549, 17.057], [6.715, 2.822, 22.989], [-0.129, 7.81, 20.207], [5.304, 1.076, 22.501], [9.788, 5.385, 17.213], [6.433, 6.284, 20.901], [9.307, 4.573, 24.081], [3.511, 1.505, 19.458], [8.159, 9.826, 24.511], [5.21, 4.773, 20.294], [3.364, 4.298, 19.605], [7.826, 4.572, 22.702], [6.167, 2.836, 20.746], [6.715, 6.323, 22.989], [2.902, 9.826, 24.505], [8.161, 6.326, 24.511], [1.466, 2.828, 22.968], [6.236, 0.929, 18.813], [5.516, 8.036, 20.379], [4.206, 6.651, 19.818], [1.485, 3.553, 14.571], [6.718, 9.824, 22.985], [6.575, 9.894, 20.886], [1.108, 2.822, 20.733], [5.345, 2.822, 24.462], [5.299, 4.571, 22.503], [1.465, 6.328, 22.971], [2.581, 8.079, 22.687], [1.278, 6.261, 20.801], [7.829, 8.074, 22.698], [9.305, 8.075, 24.081], [7.628, 2.853, 19.127], [9.231, 6.327, 20.754], [5.301, 8.067, 22.502], [8.159, 2.822, 24.514], [9.307, 1.075, 24.08], [5.346, 6.32, 24.462], [2.502, 9.973, 19.042], [0.049, 4.577, 22.489], [5.094, 0.913, 20.447], [8.92, 1.231, 18.811], [1.636, 8.107, 18.959], [0.102, 2.828, 24.446], [2.114, 2.85, 18.95], [2.2, 2.891, 16.905], [4.048, 4.576, 24.083], [5.344, 9.824, 24.452], [2.441, 6.21, 18.994], [4.107, 9.591, 20.268], [2.583, 1.076, 22.685], [1.086, 1.017, 18.743], [4.048, 8.075, 24.083], [0.891, 4.744, 18.675], [7.876, 9.996, 17.105], [-0.157, 1.035, 20.372], [2.579, 4.58, 22.687], [0.101, 6.326, 24.447], [7.76, 10.048, 19.11], [0.054, 1.082, 22.489], [4.049, 1.075, 24.082], [8.775, 8.286, 15.071], [8.798, 4.43, 18.795], [7.832, 1.074, 22.694], [10.089, 4.594, 20.437], [2.902, 2.827, 24.498], [2.902, 6.329, 24.502], [9.757, 0.32, 12.676], [0.953, 8.783, 14.979], [10.14, 8.716, 11.209], [8.676, 2.165, 14.331], [4.684, 5.606, 12.798], [0.54, 1.177, 15.531], [8.88, 1.304, 16.206], [9.338, 9.61, 20.248], [3.326, 8.17, 15.376], [7.948, 5.682, 16.442], [7.73, 7.778, 16.876], [3.367, 10.502, 14.621], [1.426, 0.103, 13.768], [6.69, 8.318, 18.788], [6.683, 8.844, 13.645], [6.469, 4.242, 16.453], [9.975, 2.953, 12.107], [5.569, 0.643, 11.577], [6.246, 0.43, 14.82], [10.126, 3.372, 16.546], [4.732, 7.847, 13.536], [4.665, 1.577, 13.549], [2.79, 5.97, 14.219], [10.273, 7.328, 13.144], [1.004, 5.344, 12.817], [3.046, 4.608, 15.722], [4.922, 4.002, 15.006], [5.877, 8.366, 15.978], [4.24, 8.621, 10.719], [5.617, 10.324, 16.7]]}, "run_times": ["melt and quench of 2 cells with the learned potential PET-MAD, 64 runs (174 atoms): 2,757 to 5,370 s each on 4 vCPUs (AMD EPYC, Intel Xeon).", "r²SCAN relaxation, 128 runs (174 atoms): 119 to 1,285 s each on 16 vCPUs (AMD EPYC, Intel Xeon).", "HSE06 single point, 3 runs (174 atoms): 583 to 1,109 s each on 16 vCPUs (AMD EPYC, Intel Xeon)."]}